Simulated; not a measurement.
{"formula": "Ca2AgPaS5", "space_group": "Cmc2_1", "property": "orbital make-up of the electronic states", "method": {"name": "r²SCAN+rVV10, with Löwdin's projections of the states", "program": "our DFT code", "known_error": "In our tests on 61 crystals, our DFT code and VASP agreed within 0.05 eV on a centre and 1 point on a share nine times in ten, but another choice of orbitals often changes a share by 10 to 60% of itself, and typically moves a centre by 0.1 eV, or by 0.3 for an early metal's d and 0.7 for a metal's p."}, "notes": ["Our DFT code projects the states on free atoms' orbitals, made orthogonal by Löwdin's method, and our own script averages over energy, so counts and shares are approximate.", "A shell's centre is the mean energy of the middle 80% of its filled states, over all its element's atoms, and its marks are the means around their 10% and 90% points. Its count includes its share of the bonds, so a formally empty shell has one too.", "Energies are from the valence-band top, and states are counted down to −12 eV, or −17 for Pa 6d and S 3p. A shell may have gaps between its marks, so its centre is a mean and needn't be a level. Weight in a distant band can pull a mark far out, and the centre too.", "In reality the 5f states of Pa are much changed by spin–orbit coupling and by correlation, which are left out, so their figures are only a rough guide.", "The shares of the highest filled and the lowest empty state are means over any states that are degenerate with them. Those within 0.3 eV can differ, since a flatter band nearby can outweigh that state.", "The rest of the states lies in shells that aren't named, such as most elements' outer s, or in no orbital, as between the atoms. Most metals' empty p shells aren't projected on, so their neighbours' counts and shares take in part of that weight.", "The empty d shell of Ca is projected on for the shares, and not for the counts.", "The d shells of Ca and Pa are wide enough to take in part of the neighbours' states, so their weight in the filled states can be too high.", "The remaining notes are on the crystal's structure and ground state.", "Few compounds of Pa have been made, so a missing competing phase is likelier than usual.", "r²SCAN+rVV10 puts Cu's and Ag's filled d levels too high, so such a compound's gap is typically 0.6 to 1.1 eV too narrow, and can close.", "With spin–orbit coupling a gap in r²SCAN+rVV10 is usually too narrow, so it needn't be nearer the real one than the gap without."], "values": {"filled_shells": {"Ag 4d": {"electrons_per_atom": 9.8, "centre_eV": -3.3, "lower_mark_eV": -4.2, "upper_mark_eV": -1.0}, "Pa 6d": {"electrons_per_atom": 2.7, "centre_eV": null, "lower_mark_eV": null, "upper_mark_eV": -1.6}, "Pa 5f": {"electrons_per_atom": 1.7, "centre_eV": -1.41, "lower_mark_eV": -3.6, "upper_mark_eV": -0.6}, "S 3p": {"electrons_per_atom": 4.8, "centre_eV": -2.09, "lower_mark_eV": -3.8, "upper_mark_eV": -0.7}}, "shares_within_0.3_eV_of_the_valence_band_top_percent": {"S 3p": 65, "Ag 4d": 21, "Pa 5f": 6, "Pa 6d": 4, "Ca 3d": 3, "the rest": 2}, "shares_within_0.3_eV_of_the_conduction_band_bottom_percent": {"Pa 5f": 94, "S 3p": 2, "Pa 6d": 2, "Ca 3d": 1, "the rest": 1}, "shares_of_the_highest_filled_state_percent": {"S 3p": 66, "Ag 4d": 21, "Pa 5f": 10, "Pa 6d": 2, "Ca 3d": 1, "the rest": 1}, "shares_of_the_lowest_empty_state_percent": {"Pa 5f": 95, "S 3p": 2, "the rest": 2}}, "structure": {"cell": {"a": 4.032, "b": 16.216, "c": 13.743}, "sites": [["Ag", "4a", 0, 0.0988, 0], ["Ca", "4a", 0, 0.4343, 0.2543], ["Ca", "4a", 0, 0.4296, 0.9809], ["Pa", "4a", 0, 0.2653, 0.6242], ["S", "4a", 0, -0.0041, 0.8663], ["S", "4a", 0, 0.1035, 0.6193], ["S", "4a", 0, 0.2498, 0.2495], ["S", "4a", 0, 0.2523, 0.9934], ["S", "4a", 0, 0.4249, 0.6161]], "relaxed_in": "r²SCAN+rVV10", "starting_structure": "a calculated one from the Alexandria database"}, "ground_state": {"method": "r²SCAN+rVV10", "program": "our DFT code", "energy_above_hull_meV_per_atom": 58, "magnetic_order": "none"}, "notes_on_the_results": {"notes": ["Part of Pa 6d lies far down, among the s bands, which pull its lower mark down to −12.2 eV, and can pull its centre too, which comes out at −4.44 eV, so neither is given as a value."]}, "run_times": {"this_property": ["Our DFT code, r²SCAN+rVV10 single point with density of states, 2 runs (18 atoms, 147 k-points, 784-point k-mesh for the density of states): 2.7 to 3.5 min each on 16 vCPUs (Intel Xeon).", "Of these, the runs added for the analysis of the shells (methods run: r²SCAN+rVV10) used 43 vCPU-minutes.", "Of these, the runs added for the analysis of the band edges (methods run: r²SCAN+rVV10) used 56 vCPU-minutes.", "A calculation may also rest on runs that weren't added for it."]}}